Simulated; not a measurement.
{"formula": "AgPO3", "space_group": "Pnma", "property": "orbital make-up of the electronic states", "method": {"name": "r²SCAN, with Löwdin's projections of the states", "program": "our DFT code", "known_error": "In our tests on 61 crystals, our DFT code and VASP agreed within 0.05 eV on a centre and 1 point on a share nine times in ten, but another choice of orbitals often changes a share by 10 to 60% of itself, and typically moves a centre by 0.1 eV, or by 0.3 for an early metal's d and 0.7 for a metal's p."}, "notes": ["Our DFT code projects the states on free atoms' orbitals, made orthogonal by Löwdin's method, and our own script averages over energy, so counts and shares are approximate.", "A shell's centre is the mean energy of the middle 80% of its filled states, over all its element's atoms, and its marks are the means around their 10% and 90% points. Its count includes its share of the bonds, so a formally empty shell has one too.", "Energies are from the valence-band top, and states are counted down to −12 eV. A shell may have gaps between its marks, so its centre is a mean and needn't be a level. Weight in a distant band can pull a mark far out, and the centre too.", "The shares of the highest filled and the lowest empty state are means over any states that are degenerate with them. Those within 0.3 eV can differ, since a flatter band nearby can outweigh that state.", "The remaining notes are on the crystal's structure and ground state.", "r²SCAN puts Cu's and Ag's filled d levels too high, so such a compound's gap is typically 0.8 to 1.5 eV too narrow, and can close."], "caution": "Some of these results are doubtful; see the notes after them.", "values": {"filled_shells": {"Ag 4d": {"electrons_per_atom": 9.9, "centre_eV": -1.85, "lower_mark_eV": -3.5, "upper_mark_eV": -0.8}, "P 3p": {"electrons_per_atom": 1.1, "centre_eV": -6.75, "lower_mark_eV": -10.6, "upper_mark_eV": -2.9}, "O 2p": {"electrons_per_atom": 4.9, "centre_eV": -4.36, "lower_mark_eV": -7.9, "upper_mark_eV": -1.7}}, "shares_within_0.3_eV_of_the_valence_band_top_percent": {"Ag 4d": 60, "O 2p": 31, "P 3p": 1, "the rest": 9}, "shares_within_0.3_eV_of_the_conduction_band_bottom_percent": {"Ag 4d": 10, "O 2p": 5, "P 3p": 2, "the rest": 83}, "shares_of_the_highest_filled_state_percent": {"Ag 4d": 60, "O 2p": 32, "the rest": 7}, "shares_of_the_lowest_empty_state_percent": {"Ag 4d": 11, "O 2p": 3, "P 3p": 2, "the rest": 84}}, "structure": {"cell": {"a": 4.459, "b": 11.452, "c": 5.431}, "sites": [["Ag", "4a", 0, 0, 0], ["P", "4c", 0.2673, 0.25, 0.0752], ["O", "4c", 0.421, 0.25, 0.3442], ["O", "8d", 0.3346, 0.1368, 0.9508]], "relaxed_in": "r²SCAN", "starting_structure": "a calculated one from the Alexandria database"}, "ground_state": {"method": "r²SCAN", "program": "our DFT code", "energy_above_hull_meV_per_atom": 60, "magnetic_order": "none"}, "notes_on_the_results": {"notes": ["What a shell has below the lowest energy that is counted, as in the 2s bands of N, O and F, is left out, so its count can be short. That limit may run through a band here, so the marks and centres of P 3p may depend on it.", "The rest of the states lies in shells that aren't named, such as most elements' outer s, or in no orbital, as between the atoms. At the conduction-band bottom it is so large that the named shells are a poor description. Most metals' empty p shells aren't projected on, so their neighbours' counts and shares take in part of that weight.", "The remaining notes are on the crystal's structure and ground state.", "The crystal's relaxation moved far from the starting structure.", "The crystal lies 60 meV per atom above another structure of this formula, a measured one (COD 2229539) in space group P2_1/c."]}, "run_times": {"this_property": ["Our DFT code, r²SCAN single point with density of states (20 atoms, 90 k-points, 650-point k-mesh for the density of states): 19 s on 16 vCPUs (AMD EPYC)."]}}